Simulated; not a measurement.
{"formula": "NaLiSn2Br6", "space_group": "R3", "property": "effective masses", "method": {"name": "r²SCAN+rVV10 without spin–orbit coupling or phonons, as the bare bands' conductivity masses, averaged over each edge's carriers at 300 K", "program": "The DFT code and BoltzTraP2 26.3.1", "known_error": "In our tests against HSE06 with spin–orbit coupling, r²SCAN's mean masses were 8% off for the electrons of 12 semiconductors and 13% off for the holes of nine, which were mostly too light."}, "notes": ["A carrier's mass is the harmonic mean over directions.", "The distance to the next band is the least at one k-point, among the states within 0.1 eV of the edge.", "Spin–orbit coupling on its heavy atoms can change the masses markedly.", "Coordinates of k are in the reciprocal axes of the conventional cell.", "The remaining notes are on the crystal's structure and ground state.", "The gap of a halide in r²SCAN+rVV10 is typically 25 to 35% too narrow, by our tests.", "With spin–orbit coupling a gap in r²SCAN+rVV10 is usually too narrow, so it needn't be nearer the real one than the gap without."], "structure": {"cell": {"a": 7.388, "c": 19.436}, "sites": [["Na", "3a", 0, 0, 0], ["Li", "3a", 0, 0, 0.4994], ["Sn", "3a", 0, 0, 0.3104], ["Sn", "3a", 0, 0, 0.811], ["Br", "9b", 0.0576, 0.3407, 0.5678], ["Br", "9b", 0.0619, 0.7007, 0.0715]], "relaxed_in": "r²SCAN+rVV10", "starting_structure": "a calculated one from the Alexandria database"}, "values": {"electron_mass_mₑ": 1.1, "electron_masses_by_direction_mₑ": {"in the ab plane": 1.2, "along c": 0.97}, "electron_density_of_states_mass_mₑ": 4.6, "effective_density_of_conduction_states_at_300_K_per_cm3": 2.5e+20, "conduction_bottom_at": "near k = (0.32, −0.3, 0.49)", "distance_to_the_next_conduction_band_eV": 0.0, "hole_mass_mₑ": 1.1, "hole_masses_by_direction_mₑ": {"in the ab plane": 0.99, "along c": 1.5}, "hole_density_of_states_mass_mₑ": 1.1, "effective_density_of_valence_states_at_300_K_per_cm3": 2.9e+19, "valence_top_at": "Γ", "distance_to_the_next_valence_band_eV": 0.6}, "ground_state": {"method": "r²SCAN+rVV10", "program": "dft", "energy_above_hull_meV_per_atom": 33, "magnetic_order": "none"}, "run_times": {"this_property": ["r²SCAN+rVV10 single point with band energies, 2 runs (10 atoms, 3×3×3 k-mesh): 14 s (bands at 1 k-point) and 20 s (bands at 40 k-points) on 4 vCPUs (Intel Xeon).", "r²SCAN+rVV10 single point with band energies, 4 runs (10 atoms, 3×3×3 k-mesh): from 12 s to 25 s (both of those: bands at 320 k-points) on 16 vCPUs, summing to 72 s.", "BoltzTraP2, band interpolation and Boltzmann transport (10 atoms, 4 bands, 536 irreducible k-points): 4 s on 4 vCPUs (Intel Xeon).", "Together these used 22 vCPU-minutes."]}}